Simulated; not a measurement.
{"formula": "C10H13BrO4S", "space_group": "P-1", "property": "band gap", "method": {"name": "HSE06, without phonons or spin–orbit coupling, but for the values that name the coupling", "program": "dft", "known_error": "In our tests on crystals of molecules or rare-gas atoms, HSE06's gap was 2 to 4.6 eV narrower than our G₀W₀'s and 3.8 narrower than one measured band gap, though 0.3 above one edge of absorption."}, "notes": ["HSE06's band edges were sought on its k-mesh, at points where the ground state's bands lie at or near their edges, and where its own levels pointed to a narrower gap. So a place that symmetry doesn't fix is usually taken from those bands, and is only rough.", "Coordinates of k are in the reciprocal axes of the conventional cell."], "structure": {"cell": {"a": 5.985, "b": 9.065, "c": 10.554, "alpha": 88.83, "beta": 85.99, "gamma": 77.58}, "sites": [["C", "2i", 0.0289, 0.2569, 0.4016], ["C", "2i", 0.0457, 0.6648, 0.8235], ["C", "2i", 0.072, 0.7618, 0.4645], ["C", "2i", 0.1512, 0.6823, 0.6906], ["C", "2i", 0.1862, 0.7446, 0.0096], ["C", "2i", 0.2734, 0.8336, 0.4636], ["C", "2i", 0.2798, 0.665, 0.1271], ["C", "2i", 0.3283, 0.8565, 0.9603], ["C", "2i", 0.3392, 0.7741, 0.692], ["C", "2i", 0.3916, 0.8401, 0.5653], ["H", "2i", 0.0591, 0.1721, 0.5934], ["H", "2i", 0.0053, 0.7987, 0.0251], ["H", "2i", 0.1191, 0.1467, 0.364], ["H", "2i", 0.1248, 0.6515, 0.4177], ["H", "2i", 0.1523, 0.3298, 0.4003], ["H", "2i", 0.1696, 0.5917, 0.1661], ["H", "2i", 0.2898, 0.7489, 0.1977], ["H", "2i", 0.2979, 0.9551, 0.0222], ["H", "2i", 0.3308, 0.8798, 0.3744], ["H", "2i", 0.4517, 0.5973, 0.1052], ["H", "2i", 0.4946, 0.7065, 0.73], ["H", "2i", 0.4622, 0.107, 0.4415], ["H", "2i", 0.5109, 0.8041, 0.9526], ["O", "2i", 0.0129, 0.9881, 0.8076], ["O", "2i", 0.1571, 0.3185, 0.1499], ["O", "2i", 0.2076, 0.6334, 0.9086], ["O", "2i", 0.4074, 0.037, 0.7747], ["S", "2i", 0.2595, 0.933, 0.8065], ["Br", "2i", 0.3047, 0.4707, 0.6419]], "relaxed_in": "r²SCAN+rVV10", "starting_structure": "a measured one from the Crystallography Open Database"}, "values": {"band_gap_eV": 4.71, "gap_type": "indirect", "valence_top_at": "zone-boundary point k = (0.5, 0.5, 0.5)", "conduction_bottom_at": "zone-boundary point k = (0, 0, 0.5)", "least_direct_gap_eV": 4.79, "least_direct_gap_at": "near k = (0.23, 0.18, 0.43)", "band_gap_with_spin_orbit_eV": 4.71}, "ground_state": {"method": "r²SCAN+rVV10", "program": "dft", "energy_above_hull_meV_per_atom": 228, "band_gap_eV": 3.74, "magnetic_order": "none"}, "notes_on_the_results": {"notes": ["Spin–orbit coupling doesn't change the gap in r²SCAN on this structure, and so is taken not to change HSE06's."]}, "run_times": {"this_property": ["HSE06 single point with band energies (58 atoms, 12 k-points, bands at 5 k-points): 29 s on 16 vCPUs (AMD EPYC).", "r²SCAN single point, 2 runs (58 atoms): 8 s (20 k-points) and 18 s (72 k-points) on 16 vCPUs (AMD EPYC).", "r²SCAN single point with band energies, 3 runs (58 atoms, 20 k-points): from 10 s (bands at 15 k-points) to 26 s (bands at 76 k-points) on 16 vCPUs (AMD EPYC), summing to 50 s.", "r²SCAN+SOC single point with band energies (58 atoms, 20 k-points, with a search for the band edges over many further k-points): 29 s on 16 vCPUs (AMD EPYC).", "Together these used 36 vCPU-minutes.", "Of these, the runs added for a study of the band edges with spin–orbit coupling (methods run: r²SCAN, r²SCAN+SOC) used 28 vCPU-minutes.", "A calculation may also rest on runs that weren't added for it."]}}